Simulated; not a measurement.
{"formula": "Ca3Ag8Zn", "space_group": "R3m", "property": "Bader charges", "method": {"name": "r²SCAN, with Bader's analysis of the density", "program": "our DFT code", "known_error": "In our tests on over 100 crystals, our DFT code's and VASP's mean charges of an element differed by 0.01 e in the median, and by about 0.3 e at most, in perchlorates, where our DFT code's match a calculation with all the electrons."}, "notes": ["Sites are numbered by element in the order of the structure's list, and are given only where an element's atoms differ by 0.05 e or more.", "A Bader charge is not an oxidation state: in a salt it's usually smaller, and in an alloy it also counts how the atoms share the space.", "Our own script averages the atoms' charges, and gives any maximum of the density on a bond between two like atoms of a non-metal or metalloid to those atoms.", "Electrons between the atoms, as in an electride, count as an atom's unless the density has a maximum there."], "structure": {"cell": {"a": 5.626, "c": 27.561}, "sites": [["Ca", "3a", 0, 0, 0], ["Ca", "3a", 0, 0, 0.1303], ["Ca", "3a", 0, 0, 0.5203], ["Ag", "3a", 0, 0, 0.3192], ["Ag", "3a", 0, 0, 0.8198], ["Ag", "9b", 0.1667, 0.8333, 0.4022], ["Ag", "9b", 0.1679, 0.8321, 0.9034], ["Zn", "3a", 0, 0, 0.6453]], "relaxed_in": "r²SCAN", "starting_structure": "a calculated one from the Alexandria database"}, "values": {"mean_charges_e": {"Ca": 1.38, "Ag": -0.5, "Zn": -0.15}, "charges_of_unlike_sites_e": {"Ag1": -0.34, "Ag2": -0.62, "Ag3": -0.52, "Ag4": -0.49}, "mean_basin_volumes_Å3": {"Ca": 14.9, "Ag": 23.1, "Zn": 22.2}}, "ground_state": {"method": "r²SCAN", "program": "our DFT code", "energy_above_hull_meV_per_atom": 66, "magnetic_order": "none"}, "run_times": {"this_property": ["Our DFT code, r²SCAN single point with Bader charges (12 atoms, 392 k-points): 50 s on 4 vCPUs (AMD EPYC)."]}}